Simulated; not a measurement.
{"formula": "YRh2Zn", "space_group": "P4/mmm", "property": "orbital make-up of the electronic states", "method": {"name": "r²SCAN, with Löwdin's projections of the states", "program": "our DFT code", "known_error": "In our tests on 61 crystals, our DFT code and VASP agreed within 0.05 eV on a centre and 1 point on a share nine times in ten, but another choice of orbitals often changes a share by 10 to 60% of itself, and typically moves a centre by 0.1 eV, or by 0.3 for an early metal's d and 0.7 for a metal's p."}, "notes": ["Our DFT code projects the states on free atoms' orbitals, made orthogonal by Löwdin's method, and our own script averages over energy, so counts and shares are approximate.", "A shell's centre is the mean energy of the middle 80% of its filled states, over all its element's atoms, and its marks are the means around their 10% and 90% points. Its count includes its share of the bonds, so a formally empty shell has one too.", "In our tests against measurement (in arXiv:1505.05245 and arXiv:2007.11150), r²SCAN put the d states of Zn and Cd 1.6 to 3.2 eV too high.", "Energies are from the Fermi level, and states are counted down to −12 eV, or −17 for Y 4d and Zn 3d. A shell may have gaps between its marks, so its centre is a mean and needn't be a level. Weight in a distant band can pull a mark far out, and the centre too.", "Densities of states are of both spins, and are converged to about 5%, except beside narrow peaks and in dips. Those at the Fermi level are averaged over about 0.1 eV, so beside a steep edge they take in its tail.", "The rest of the states lies in shells that aren't named, such as most elements' outer s, or in no orbital, as between the atoms. Most metals' empty p shells aren't projected on, so their neighbours' counts and shares take in part of that weight.", "The d shell of Y is wide enough to take in part of the neighbours' states, so its weight in the filled states and at the Fermi level can be too high."], "structure": {"cell": {"a": 4.273, "c": 3.564}, "sites": [["Y", "1a", 0, 0, 0], ["Rh", "2e", 0, 0.5, 0.5], ["Zn", "1c", 0.5, 0.5, 0]], "relaxed_in": "r²SCAN", "starting_structure": "a calculated one from the Open Quantum Materials Database"}, "values": {"filled_shells": {"Y 4d": {"electrons_per_atom": 2.3, "centre_eV": -2.61, "lower_mark_eV": -4.8, "upper_mark_eV": -0.8}, "Rh 4d": {"electrons_per_atom": 8.6, "centre_eV": -1.94, "lower_mark_eV": -3.4, "upper_mark_eV": -0.6}, "Zn 3d": {"electrons_per_atom": 9.9, "centre_eV": -6.85, "lower_mark_eV": -6.9, "upper_mark_eV": -6.7}}, "states_at_the_fermi_level_per_eV_per_atom": 0.38, "mean_states_per_eV_per_atom_in_ranges_from_the_fermi_level": {"−1.5 to 0 eV": 1.23, "−0.3 to 0 eV": 0.5, "0 to 0.3 eV": 0.34, "0 to 1.5 eV": 0.22}, "shares_at_the_fermi_level_percent": {"Rh 4d": 52, "Y 4d": 19, "the rest": 29}, "states_at_the_fermi_level_per_eV_per_atom_of_its_element": {"Y 4d": 0.29, "Rh 4d": 0.4, "Zn 3d": 0.005}}, "ground_state": {"method": "r²SCAN", "program": "our DFT code", "energy_above_hull_meV_per_atom": 14, "magnetic_order": "none"}, "notes_on_the_results": {"notes": ["Within 1.5 eV of the Fermi level the density of states, per eV and atom and averaged over about 0.1 eV, is highest (1.72) at −1.20 eV. Within 1.5 eV of the Fermi level it is lowest (0.085) at +0.95 eV."]}, "run_times": {"this_property": ["Our DFT code, r²SCAN single point with density of states (4 atoms, 640 k-points, 4,050-point k-mesh for the density of states): 20 s on 4 vCPUs (AMD EPYC)."]}}